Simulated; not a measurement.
{"formula": "BaTi2F10", "space_group": "C2/c", "property": "point defect", "of": {"defect": "La on Ba's site"}, "method": {"name": "r²SCAN supercell at one k-point, searched from several starting structures in PBEsol, relaxed in VASP, given its energies by single points in our DFT code, corrected for its size, and set against HSE06's band edges", "program": "VASP 6.6.1 for the supercells' structures, with our DFT code for their energies, our DFT code for the band edges and the permittivity, and pydefect 0.10.1 for the correction", "known_error": "Twenty donors' levels were 0.15 eV from measured ones on average, but the seven deeper than 0.1 eV were 0.4 off and the worst 1.4; formation energies were 0.5 eV off for Schottky and Frenkel pairs, nearly all in halides, and a like calculation of neutral oxygen vacancies was 0.8 eV off. All those tests but the oxygen vacancies' had VASP's energies for the supercells, and not our DFT code's. The cells weren't relaxed again in our DFT code, which would usually change the energies only slightly. A capture's relaxation and emission peak are more sensitive to that."}, "notes": ["Charges from +1 to −1 were calculated, in a supercell of 78 atoms whose images lie 10.9 Å apart. There, at one mean-value k-point, away from Γ, VASP relaxed ten defect structures with PBEsol, and then, with r²SCAN, the best at each charge that the defect held. A relaxation stops, often at its first step in the second functional, once it is predicted to gain under 4 meV more in the first or 8 meV in the second, and that gain is counted. One that runs out of steps may have up to 50 meV left. The size correction (after Kumagai and Oba) uses a static permittivity of 9.0 to 12.4 by axis.", "The remaining notes are on the crystal's structure and ground state.", "The gap of a halide in r²SCAN is typically 25 to 35% too narrow, by our tests."], "caution": "Some of these results are doubtful; see the notes after them.", "values": {"host_band_gap_eV": 6.2, "stable_charges": [1, 0], "further_charges_may_be_stable": true, "transition_levels": [{"charges": "+1/0", "above_valence_band_eV": 4.54, "below_conduction_band_eV": 1.66, "kind": "electron localised at the defect"}], "formation_energy_with_fermi_level_at_valence_band_top_eV": {"+1": -4.7, "0": -0.16}, "formation_energy_with_fermi_level_in_mid_gap_eV": -1.6, "growth_for_these_energies": {"favours_the_defect": "most", "chemical_potentials_from_elements_at_0_K_eV": {"La": -7.75, "Ba": -6.64}, "in_equilibrium_with": ["the phases into which the crystal would decompose, in its place", "solid TiF₄ from the Materials Project", "solid BaTiF₆ from the Materials Project", "solid TiF₃ from the Materials Project", "solid LaTiF₇ (structure by analogy)"]}, "unpaired_electrons": {"+1": 0, "0": 1}, "capture_of_a_carrier": {"charge_before": 0, "captures": "hole", "zero_phonon_line_eV": 4.54, "relaxation_energy_eV": 1.31, "mean_phonon_energy_meV": 65, "huang_rhys_factor": 20.2, "classical_barrier_to_nonradiative_capture_eV": 2.0, "emission_peak_if_radiative_eV": 3.23, "emission_width_at_300_K_eV": 0.74}}, "structure": {"cell": {"a": 6.016, "b": 14.763, "c": 8.387, "beta": 107.08}, "sites": [["Ba", "4e", 0, 0.0763, 0.25], ["Ti", "8f", 0.1936, 0.343, 0.1061], ["F", "4e", 0, 0.294, 0.25], ["F", "4e", 0, 0.8026, 0.25], ["F", "8f", 0.0814, 0.3607, 0.552], ["F", "8f", 0.1621, 0.208, 0.0757], ["F", "8f", 0.1835, 0.059, 0.9854], ["F", "8f", 0.2258, 0.4294, 0.2674]], "relaxed_in": "r²SCAN", "starting_structure": "a guess, made by putting other elements into another crystal's structure, and relaxing or resizing it with learned potentials"}, "ground_state": {"method": "r²SCAN", "program": "our DFT code", "energy_above_hull_meV_per_atom": 32, "magnetic_order": "none"}, "notes_on_the_results": {"notes": ["Its formation energy is below zero at every Fermi level, so either the crystal takes up this defect in bulk, or a competing phase that would limit it isn't listed.", "Aligned by the mean electrostatic potential, HSE06's valence-band top lies 1.04 eV below r²SCAN's, and its conduction-band bottom 0.63 eV above r²SCAN's, whose gap is 4.53 eV with the supercell's settings. Unless it is said below, a deep level stays put while those edges move, so its depth changes by that edge's shift.", "The formation energies and levels are from single points in our DFT code with r²SCAN, at the same k-point, on the structures that VASP relaxed: the perfect cell's and the defect's at charges of +1 and 0, and also as the trapped electron distorts it. The elements' energies are our DFT code's too, as the chemical potentials are. The structures, the spins, the orbitals that decide which states count and the relaxation that follows a capture are VASP's. So are r²SCAN's own gap and band edges above, and the energy by which the perfect crystal traps a carrier, which therefore compares only roughly with the energies here.", "At the level (+1/0) the electron is localised on a single Ti (one with 7 F neighbours). Its energy is taken from the orbital that it fills, in the distorted cell with that orbital empty, since r²SCAN would spread it out, and moves with the conduction-band bottom from r²SCAN to HSE06. It isn't known whether the defect can turn negative, since no starting structure put a second electron into the first one's distortion.", "At a charge of +1, it has 10 F at 2.45 to 2.88 Å, where Ba had 11 F at 2.74 to 3.21 Å (of which 1 F is now 3.47 Å away). At a charge of 0 the defect has the localised electron. 88% of its orbital is on one Ti. The Ti's 7 bonds to F, of 1.80 to 2.05 Å, lengthen by between 0.03 and 0.15 Å.", "These energies put the crystal 32 meV per atom above its competing phases of other formulas, so it is taken as level with them, which narrows the chemical potentials' range or fixes them.", "At a charge of 0 the defect can capture a hole from the valence-band top, which frees 4.54 eV. The atoms then move, by 2.2 amu^½ Å in mass-weighted distance, and give 1.31 eV to phonons, so the emission peaks at 3.23 eV. Of that relaxation, 0.49 eV is the correction for the cell's size, mostly for the ions' polarisation beyond it. The motion and its forces are only those within the cell. By the forces that set off that motion, the phonons' mean energy is 65 meV, and so the Huang–Rhys factor is 20. That makes the band 0.68 eV wide at half its height in the cold, and 0.74 eV at 300 K. The two states' parabolas cross 2.0 eV up, which is the classical barrier to capture without light. Any error in HSE06's gap passes into these energies. Stiff modes rule the phonons' mean energy, so the Huang–Rhys factor is a lower bound. The hole is taken from its band's edge, though by this method it first traps itself in this crystal, by 1.91 eV, which would lower the zero-phonon line by as much. In our tests in GaN, this method's emission peaks were 0.15 to 0.9 eV too low.", "Where La has a partly filled d or f shell, its levels are less sure, since r²SCAN misplaces such a shell. At a charge of −1 the extra electrons spread widely from each of the search's usual starting structures that settled in PBEsol, whose conduction band lies too low. A DX centre isn't ruled out.", "By this method an electron also traps itself in the perfect crystal, by 1.13 eV, so no more than the rest of its depth binds it to the defect.", "F₂ is taken as no richer than at 1000 K and 1 bar, and all else is at 0 K. With the Fermi level less than 4.70 eV above the valence-band top its energy is below zero, so it would form until it had pushed the Fermi level back.", "Only the nearest neighbours are listed, so longer bonds may be left out. HSE06 often makes so wide a gap too narrow, by a few tenths of an eV or, in the widest, by over 2 eV, so levels may lie further from one edge or both than is given, and one just inside the true gap may be missed. The edges' error also passes into the formation energies of charged states, and of those with a shallow or localised carrier."]}, "run_times": {"this_property": ["Our DFT code, r²SCAN single point (26 atoms, 40 k-points): 16 s on 4 vCPUs (Intel Xeon).", "Our DFT code, HSE06 single point with band energies (26 atoms, 20 k-points, bands at 2 k-points): 2.2 min on 16 vCPUs (Intel Xeon).", "Our DFT code, r²SCAN single point with band energies (26 atoms, 60 k-points, bands at 4 k-points): 6 s on 16 vCPUs (AMD EPYC).", "Our DFT code, r²SCAN DFPT Γ-point phonons, permittivity and Born charges with their ground state (26 atoms, 40 k-points, further k-points of its own for the field's response): 66 s on 16 vCPUs (AMD EPYC).", "pydefect, finite-size charge corrections, 18 runs: 2 to 4 s each on 4 vCPUs, summing to 54 s.", "Our DFT code, r²SCAN single point, 4 runs (78 atoms, 1 k-point): from 26 s (charged cell) to 2.7 min (spin-polarised) on 4 vCPUs (Intel Xeon), summing to 4.5 min.", "Our DFT code, r²SCAN single point with band energies (26 atoms, 60 k-points, bands at 13 k-points): 46 s on 4 vCPUs (Intel Xeon).", "Its runs, timed or not, include those on the perfect crystal, and any on an element, but not those behind its hull of competing phases."]}}